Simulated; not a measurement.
{"formula": "ZnGa2Se4", "space_group": "I-4", "property": "point defect", "of": {"defect": "interstitial Ga"}, "method": {"name": "HSE06 supercell at one k-point, with the atoms held where r²SCAN left them after a search in PBEsol, and corrected for its size", "program": "VASP 6.6.1, with our DFT code for the band gap and the permittivities, and pydefect 0.10.1 for the correction", "known_error": "This sort of defect wasn't checked systematically, but donors' levels deeper than 0.1 eV were 0.3 eV from measured ones on average, and anion vacancies' 0.5 eV."}, "notes": ["Charges from +3 to −1 were calculated, in a supercell of 56 atoms whose images lie 11.1 Å apart. There, at one mean-value k-point, away from Γ, VASP relaxed twelve defect structures with PBEsol, and then, with r²SCAN, the best at each charge that the defect held. A relaxation stops, often at its first step in the second functional, once it is predicted to gain under 4 meV more in the first or 8 meV in the second, and that gain is counted. One that runs out of steps may have up to 50 meV left. The size correction (after Kumagai and Oba) uses a static permittivity of 9.6 to 10.1 by axis.", "Only its likeliest places were calculated, so a lower one may have been missed. Only the nearest neighbours are listed, so longer bonds may be left out.", "The remaining notes are on the crystal's structure and ground state.", "The gap in r²SCAN is typically 20 to 30% too narrow, by our tests."], "caution": "Some of these results are doubtful; see the notes after them.", "values": {"host_band_gap_eV": 2.52, "stable_charges": [3, 1, 0], "transition_levels": [{"charges": "+3/+1", "above_valence_band_eV": 1.51, "below_conduction_band_eV": 1.01}, {"charges": "+1/0", "above_valence_band_eV": 2.49, "below_conduction_band_eV": 0.03, "kind": "shallow donor"}]}, "structure": {"cell": {"a": 5.569, "c": 10.929}, "sites": [["Zn", "2a", 0, 0, 0], ["Ga", "2b", 0, 0, 0.5], ["Ga", "2c", 0, 0.5, 0.25], ["Se", "8g", 0.2362, 0.257, 0.6322]], "relaxed_in": "r²SCAN", "starting_structure": "a calculated one from the Materials Project"}, "ground_state": {"method": "r²SCAN", "program": "our DFT code", "energy_above_hull_meV_per_atom": 0, "magnetic_order": "none"}, "notes_on_the_results": {"notes": ["VASP then ran HSE06 on five of the defect's structures and on the perfect cell, with the atoms held. Those are the states that were stable in r²SCAN or might become so, and the hybrid hasn't tested any other charge. The valence-band top is the perfect cell's highest level, moved by r²SCAN's step from its k-point to the true top, and the gap of 2.5 eV is HSE06's by our DFT code.", "As the Fermi level rises through the gap, the defect's charge goes from +3 to +1, then 0. (+3/+1) lies 1.51 eV above the valence-band top and 1.01 eV below the conduction-band bottom. It takes more than one electron at once (negative U), and there the charge +2 lies 0.19 eV higher. (+1/0) is shallow: no deeper state of its electron was found, and a hydrogen-like model with a calculated band mass of 0.18 free-electron masses binds it by roughly 0.026 eV. No negative state was found to be stable in the gap (though the crossing (+1/−1) lies only 0.22 eV inside the conduction band).", "Counting from the valence-band top, the study from r²SCAN's energies, in the same gap, has (+3/+1) at 1.44 eV; (+1/0) at 2.45 eV.", "At a charge of +3, it has 4 Se at 2.41 Å. At a charge of +1, it has 3 Se at 2.58 to 2.62 Å, 1 Zn at 2.83 Å and 2 Ga at 2.89 to 2.95 Å.", "A shallow level's depth isn't the hybrid's own, since the model takes its mass and permittivity from the study in r²SCAN. HSE06 often makes so wide a gap too narrow, by a few tenths of an eV or, in the widest, by over 2 eV, so levels may lie further from one edge or both than is given, and one just inside the true gap may be missed."]}, "run_times": {"this_property": ["Our DFT code, r²SCAN single point (7 atoms, 4×4×4 k-mesh): 7 s on 4 vCPUs (AMD EPYC).", "Our DFT code, HSE06 single point with band energies (7 atoms, 4×4×4 k-mesh, bands at 2 k-points): 37 s on 16 vCPUs (AMD EPYC).", "Our DFT code, r²SCAN single point with band energies (7 atoms, 128 k-points, bands at 4 k-points): 13 s on 4 vCPUs (AMD EPYC).", "Our DFT code, r²SCAN DFPT Γ-point phonons, permittivity and Born charges with their ground state (7 atoms, 5×5×5 k-mesh, further k-points of its own for the field's response): 41 s on 16 vCPUs (AMD EPYC).", "pydefect, finite-size charge corrections, 18 runs: 2 to 3 s each on 4 vCPUs (AMD EPYC), summing to 37 s.", "Its runs, timed or not, include those on the perfect crystal, and the semilocal search for the defect's structures."]}}